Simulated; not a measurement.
{"formula": "AgTcCl4", "space_group": "P-1", "property": "effective masses", "method": {"name": "r²SCAN+rVV10 without spin–orbit coupling or phonons, as the bare bands' conductivity masses, averaged over each edge's carriers at 300 K", "program": "The DFT code and BoltzTraP2 26.3.1"}, "notes": ["A carrier's mass is the harmonic mean over directions.", "The distance to the next band is the least at one k-point, among the states within 0.1 eV of the edge.", "The moments are held in their order, which a real crystal may have lost at 300 K. Another order, even of nearly the same energy, can halve or double a heavy mass.", "Values are capped at 50 mₑ. A heavier mass is only rough, and the interpolation's noise can make it far too light.", "The remaining notes are on the crystal's structure and ground state.", "Without a U, the gap in r²SCAN+rVV10 of a compound with moments on an open d shell can be several times too narrow.", "r²SCAN+rVV10 can choose the wrong magnetic order, or give one to a crystal that really has none."], "caution": "Some of these results are doubtful; see the notes after them.", "values": {"electron_mass_mₑ": 13, "electron_masses_by_direction_mₑ": {"at 15° from c": 8.0, "at 17° from the normal to the bc plane": 12, "at 18° from the normal to the ac plane": "over 50"}, "electron_mass_within_layers_mₑ": 10, "electron_density_of_states_mass_mₑ": 12, "effective_density_of_conduction_states_at_300_K_per_cm3": 1e+21, "distance_to_the_next_conduction_band_of_its_spin_eV": 0.0, "hole_mass_mₑ": 6.3, "hole_masses_by_direction_mₑ": {"at 23° from c": 4.4, "at 19° from [11−1]": 5.7, "at 24° from b": 13}, "hole_mass_within_layers_mₑ": 5.4, "hole_density_of_states_mass_mₑ": 7.6, "effective_density_of_valence_states_at_300_K_per_cm3": 5.3e+20, "distance_to_the_next_valence_band_of_its_spin_eV": 0.0}, "structure": {"cell": {"a": 6.89, "b": 6.714, "c": 7.574, "alpha": 63.93, "beta": 62.53, "gamma": 75.75}, "sites": [["Ag", "2i", 0.1765, 0.0976, 0.1027], ["Tc", "2i", 0.47, 0.1755, 0.4741], ["Cl", "2i", 0.1154, 0.2057, 0.7307], ["Cl", "2i", 0.2057, 0.6719, 0.7998], ["Cl", "2i", 0.3148, 0.321, 0.2287], ["Cl", "2i", 0.4165, 0.7854, 0.2931]], "relaxed_in": "r²SCAN+rVV10", "starting_structure": "a calculated one from the Alexandria database"}, "ground_state": {"method": "r²SCAN+rVV10", "program": "dft", "energy_above_hull_meV_per_atom": 12, "magnetic_order": "antiferromagnetic"}, "notes_on_the_results": {"notes": ["Electrons: 8.02 mₑ at 15° from c, 12.4 at 17° from the normal to the bc plane and 58 at 18° from the normal to the ac plane, with a harmonic mean of 13.5. Within the layers the mass runs from 8.40 mₑ along c to 12.9 at 3° from the normal to the bc plane, with a harmonic mean of 10.2. Their density-of-states mass, with all bands and valleys, is 12.0 mₑ. At the edge's own wavevector, the next band of its spin lies 0.08 eV higher. Among the states within 0.1 eV of the edge, that vertical distance falls to zero.", "The gap of these bands, 1.47 eV, is well under HSE06's, 2.59, so their edges may be other states than the real ones, or have other shapes.", "The magnetic cell is twice as large as the crystal's primitive cell. That folds the bands, so the next band can be the same one, brought from another wavevector.", "The remaining notes are on the crystal's structure and ground state.", "The crystal's relaxation moved far from the starting structure."], "on_the_method": {"known_error": "We have no test on magnets or on bands as narrow as its electrons' and holes', whose masses depend strongly on the functional, and whose real carriers often hop as small polarons."}}, "run_times": {"this_property": ["r²SCAN+rVV10 single point with band energies, 9 runs (24 atoms, 80 k-points, spin-polarised): from 36 s (bands at 56 k-points) to 3.4 min (bands at 160 k-points) on 16 vCPUs, summing to 19 min.", "BoltzTraP2, band interpolation and Boltzmann transport (24 atoms, 20 bands, 579 irreducible k-points): 11 s on 4 vCPUs (AMD EPYC).", "Together these used 5.2 vCPU-hours."]}}